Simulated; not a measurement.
{"formula": "TlPbO(AsO4)", "space_group": "C2/c", "property": "refractive index and optical absorption", "method": {"name": "r²SCAN by independent particles, moved to HSE06's gap, without excitons, local fields, phonons or spin–orbit coupling", "program": "dft", "known_error": "In our tests on 54 crystals with direct gaps over 1.2 eV, it missed the refractive index measured below the gap by 3% on average, while Abbe numbers were about a quarter too high, and absorption near the edge was often only half the measured."}, "notes": ["Local fields, which are strong in a molecule or a molecular ion, would lower the index most along its bonds, and can halve the birefringence. If p, d or f levels of Tl and Pb form a band edge, spin–orbit coupling mixes them, which can brighten a weak or forbidden transition, though not one that parity forbids, and can shrink the spread between polarisations.", "The onsets share the error of HSE06's gap. In our tests on 150 semiconductors to which it gave 1 to 4 eV, HSE06 missed the measured gap by 0.3 eV on average, and was up to about 1 eV too narrow in ionic ones.", "Coordinates of k are in the reciprocal axes of the conventional cell.", "The remaining notes are on the crystal's structure and ground state.", "The gap in r²SCAN is typically 20 to 30% too narrow, by our tests."], "caution": "Some of these results are doubtful; see the notes after them.", "values": {"refractive_index_at_long_wavelengths": 2.08, "electronic_permittivity": 4.33, "refractive_index_at_589_nm": 2.15, "refractive_index_at_589_nm_by_polarisation": {"perpendicular to the bc plane": 2.08, "along c": 2.18, "along b": 2.2}, "birefringence_at_long_wavelengths": 0.101, "birefringence_at_589_nm": 0.118, "abbe_number": 21, "onset_of_direct_absorption_at_1_per_μm_eV": 3.77, "onset_above_band_gap_eV": 0.11, "onset_of_direct_absorption_at_10_per_μm_eV": 4.07, "direct_absorption_at_589_nm_per_μm": 0, "efficiency_of_an_ideal_solar_cell_0.5_μm_thick_by_direct_absorption_percent": 0.3}, "structure": {"cell": {"a": 7.133, "b": 10.017, "c": 7.215, "beta": 112.19}, "sites": [["Tl", "4a", 0, 0, 0], ["Pb", "4e", 0, 0.327, 0.25], ["As", "4e", 0, 0.6789, 0.25], ["O", "4e", 0, 0.095, 0.25], ["O", "8f", 0.1153, 0.223, 0.6296], ["O", "8f", 0.1642, 0.4178, 0.9308]], "relaxed_in": "r²SCAN", "starting_structure": "a calculated one from the Alexandria database"}, "ground_state": {"method": "r²SCAN", "program": "dft", "energy_above_hull_meV_per_atom": 0, "magnetic_order": "none"}, "notes_on_the_results": {"notes": ["Every transition is moved up by 0.87 eV, which makes the least direct gap 3.75 eV, as in HSE06. The band gap in HSE06 is 3.66 eV, and without phonons nothing is absorbed between the two.", "The transition across r²SCAN's least direct gap, at a point near k = (0.2, 0, −0.02), is weak: its Kane energy 2|p|²/m is 0.08 eV, as a mean over polarisations. The first transition at that point whose mean Kane energy is 1 eV or more lies 1.89 eV higher.", "Some polarisation reaches 1 per μm at 3.75 eV, and at 3.98 eV all of them do, a spread of 0.23 eV. The first polarisation lies along b and the last nearly perpendicular to the ab plane, 90° apart.", "Up to 11 eV, the mean ε₂, smoothed by 0.1 eV, has peaks of 2.8 at 4.8 eV, 5.7 at 7.3 eV and 3.7 at 10.2 eV.", "Spin–orbit coupling, which is left out, narrows the least direct gap by 0.06 eV, and may move the onsets by as much."]}, "run_times": {"this_property": ["HSE06 single point with band energies (16 atoms, 45 k-points, bands at 9 k-points): 23 s on 16 vCPUs (Intel Xeon).", "r²SCAN single point with independent-particle optics (16 atoms, 84 k-points, 123 bands, k·p interpolation between the k-points): 77 s on 4 vCPUs (Intel Xeon).", "r²SCAN single point with independent-particle optics (16 atoms, 84 k-points, 1 k-point for the optics, 27 empty bands): 38 s on 4 vCPUs (Intel Xeon).", "Together these used 14 vCPU-minutes."]}}